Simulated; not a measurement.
{"formula": "Y6Au2N", "space_group": "P2_1/c", "property": "orbital make-up of the electronic states", "method": {"name": "r²SCAN, with Löwdin's projections of the states", "program": "our DFT code", "known_error": "In our tests on 61 crystals, our DFT code and VASP agreed within 0.05 eV on a centre and 1 point on a share nine times in ten, but another choice of orbitals often changes a share by 10 to 60% of itself, and typically moves a centre by 0.1 eV, or by 0.3 for an early metal's d and 0.7 for a metal's p."}, "notes": ["Our DFT code projects the states on free atoms' orbitals, made orthogonal by Löwdin's method, and our own script averages over energy, so counts and shares are approximate.", "A shell's centre is the mean energy of the middle 80% of its filled states, over all its element's atoms, and its marks are the means around their 10% and 90% points. Its count includes its share of the bonds, so a formally empty shell has one too.", "What a shell has below the lowest energy that is counted, as in the 2s bands of N, O and F, is left out, so its count can be short.", "Energies are from the Fermi level, and states are counted down to −12 eV. A shell may have gaps between its marks, so its centre is a mean and needn't be a level. Weight in a distant band can pull a mark far out, and the centre too.", "Densities of states are of both spins, and are converged to about 5%, except beside narrow peaks and in dips. Those at the Fermi level are averaged over about 0.1 eV, so beside a steep edge they take in its tail.", "The rest of the states lies in shells that aren't named, such as most elements' outer s, or in no orbital, as between the atoms. Most metals' empty p shells aren't projected on, so their neighbours' counts and shares take in part of that weight.", "The d shell of Y is wide enough to take in part of the neighbours' states, so its weight in the filled states and at the Fermi level can be too high.", "These states are calculated without spin–orbit coupling, which would split Au 5d."], "values": {"filled_shells": {"Y 4d": {"electrons_per_atom": 2.0, "centre_eV": -1.66, "lower_mark_eV": -4.8, "upper_mark_eV": -0.2}, "Au 5d": {"electrons_per_atom": 9.5, "centre_eV": -4.97, "lower_mark_eV": -5.2, "upper_mark_eV": -4.7}, "N 2p": {"electrons_per_atom": 4.2, "centre_eV": -3.84, "lower_mark_eV": -4.3, "upper_mark_eV": -2.6}}, "states_at_the_fermi_level_per_eV_per_atom": 0.71, "mean_states_per_eV_per_atom_in_ranges_from_the_fermi_level": {"−1.5 to 0 eV": 0.76, "−0.3 to 0 eV": 1.1, "0 to 0.3 eV": 0.37, "0 to 1.5 eV": 0.78}, "shares_at_the_fermi_level_percent": {"Y 4d": 76, "Au 5d": 2, "N 2p": 1, "the rest": 22}, "states_at_the_fermi_level_per_eV_per_atom_of_its_element": {"Y 4d": 0.81, "Au 5d": 0.062, "N 2p": 0.053}}, "structure": {"cell": {"a": 6.644, "b": 6.914, "c": 11.683, "beta": 124.2}, "sites": [["Y", "4e", 0.1374, 0.0208, 0.2416], ["Y", "4e", 0.2525, 0.7162, 0.0527], ["Y", "4e", 0.3389, 0.2032, 0.0532], ["Au", "4e", 0.2786, 0.0616, 0.7504], ["N", "2a", 0, 0, 0]], "relaxed_in": "r²SCAN", "starting_structure": "a calculated one from the Alexandria database"}, "ground_state": {"method": "r²SCAN", "program": "our DFT code", "energy_above_hull_meV_per_atom": 18, "magnetic_order": "none"}, "notes_on_the_results": {"notes": ["Within 1.5 eV of the Fermi level the density of states, per eV and atom and averaged over about 0.1 eV, is highest (1.36) at +1.30 eV. Within 1.5 eV of the Fermi level it is lowest (0.14) at +0.30 eV."]}, "run_times": {"this_property": ["Our DFT code, r²SCAN single point with density of states (18 atoms, 120 k-points, 700-point k-mesh for the density of states): 1.8 min on 16 vCPUs (Intel Xeon)."]}}